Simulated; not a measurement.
{"formula": "Cu3Ni(OH)6Br2", "space_group": "R-3m", "property": "orbital make-up of the electronic states", "method": {"name": "r²SCAN+U (U = 3 eV on Cu and 2.4 eV on Ni), with Löwdin's projections of the states", "program": "our DFT code", "known_error": "In our tests on eleven compounds of Cr to Ni, VASP's U, which acts on other orbitals than our DFT code's, gave the d states 1 to 9 points more of the valence edge, in one made the lowest empty state another band's, and moved the d states' centre up by up to 0.4 eV and the anion's p down by up to 0.6 in the five where those were compared, while another choice of orbitals often changes a share by 10 to 60% of itself."}, "notes": ["Our DFT code projects the states on free atoms' orbitals, made orthogonal by Löwdin's method, and our own script averages over energy, so counts and shares are approximate.", "A shell's centre is the mean energy of the middle 80% of its filled states, over all its element's atoms, and its marks are the means around their 10% and 90% points. Its count includes its share of the bonds, so a formally empty shell has one too.", "What a shell has below the lowest energy that is counted, as in the 2s bands of N, O and F, is left out, so its count can be short.", "Energies are from the valence-band top, and states are counted down to −12 eV. A shell may have gaps between its marks, so its centre is a mean and needn't be a level. Weight in a distant band can pull a mark far out, and the centre too.", "The U lowers the filled states of the shell that it acts on and raises the empty ones, so these figures depend on its size.", "The shares of the highest filled and the lowest empty state are means over any states that are degenerate with them. Those within 0.3 eV can differ, since a flatter band nearby can outweigh that state.", "The rest of the states lies in shells that aren't named, such as most elements' outer s, or in no orbital, as between the atoms. Most metals' empty p shells aren't projected on, so their neighbours' counts and shares take in part of that weight.", "These states are calculated without spin–orbit coupling, which would split Br 4p.", "The remaining notes are on the crystal's structure and ground state.", "A non-collinear magnetic order, of which none was calculated, may be lower.", "In our tests on ten oxides and oxychlorides of divalent Cu, the gap in r²SCAN with a U missed measured ones by 0.4 eV on average, and was from 1.0 too narrow to 0.4 too wide.", "r²SCAN+U can choose the wrong magnetic order, or give one to a crystal that really has none.", "Where Cu is beyond divalent, the gap and the moments can be false: r²SCAN with a U gave both to LaCuO₃, whose films are paramagnetic metals (Wang et al., arXiv:2504.07369, 2025)."], "caution": "The crystal's structure or ground state is in some doubt; see the notes after the results.", "values": {"filled_shells": {"Cu 3d": {"electrons_per_atom": 9.2, "centre_eV": -3.45, "lower_mark_eV": -5.6, "upper_mark_eV": -1.7}, "Ni 3d": {"electrons_per_atom": 8.2, "centre_eV": -2.5, "lower_mark_eV": -5.2, "upper_mark_eV": -1.1}, "O 2p": {"electrons_per_atom": 5.1, "centre_eV": -3.83, "lower_mark_eV": -7.0, "upper_mark_eV": -0.9}, "H 1s": {"electrons_per_atom": 0.3, "centre_eV": -6.14, "lower_mark_eV": -7.8, "upper_mark_eV": -2.6}, "Br 4p": {"electrons_per_atom": 5.6, "centre_eV": -1.26, "lower_mark_eV": -3.6, "upper_mark_eV": -0.2}}, "shares_within_0.3_eV_of_the_valence_band_top_percent": {"Br 4p": 52, "O 2p": 26, "Cu 3d": 18, "Ni 3d": 2, "the rest": 1}, "shares_within_0.3_eV_of_the_conduction_band_bottom_percent": {"Cu 3d": 72, "O 2p": 21, "Br 4p": 1, "the rest": 6}, "shares_of_the_highest_filled_state_percent": {"Br 4p": 58, "O 2p": 24, "Cu 3d": 15, "Ni 3d": 1, "the rest": 1}, "shares_of_the_lowest_empty_state_percent": {"Cu 3d": 74, "O 2p": 18, "Br 4p": 1, "H 1s": 1, "the rest": 6}}, "structure": {"cell": {"a": 6.976, "c": 14.037}, "sites": [["Cu", "9d", 0.5, 0, 0.5], ["Ni", "3a", 0, 0, 0], ["O", "18h", 0.1231, 0.8769, 0.106], ["H", "18h", 0.1362, 0.8638, 0.5881], ["Br", "6c", 0, 0, 0.3101]], "relaxed_in": "r²SCAN+U (U = 3 eV on Cu and 2.4 eV on Ni)", "starting_structure": "a calculated one from the Open Quantum Materials Database"}, "ground_state": {"method": "r²SCAN+U", "program": "our DFT code", "energy_above_hull_meV_per_atom": 0, "magnetic_order": "antiferromagnetic", "kind_of_order_is_decided_in_this_method": false}, "notes_on_the_results": {"notes": ["The remaining notes are on the crystal's structure and ground state.", "The magnetic order is undecided, since the lowest states are too close to rank with confidence.", "The gap depends on the order: in r²SCAN+U and on the same k-points, another state, with a net moment of 3.0 μB per formula unit, has a gap that is 0.12 eV narrower.", "In its magnetic order, a distortion strains the crystal by up to 0.2% and shifts atoms by up to 0.01 Å, which is averaged out in the structure that is given.", "The electrons with a U may settle in several states, and this is the lowest that a search found in this cell."]}, "run_times": {"this_property": ["Our DFT code, r²SCAN+U single point with density of states (36 atoms, 5×5×5 k-mesh, 10×10×10 k-mesh for the density of states, spin-polarised): 17 min on 16 vCPUs (Intel Xeon)."]}}